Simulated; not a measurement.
{"formula": "NbN", "space_group": "I4_1md", "property": "band gap", "method": {"name": "HSE06, without phonons or spin–orbit coupling, but for the values that name the coupling", "program": "dft"}, "notes": ["HSE06's band edges were sought on its k-mesh, at points where the ground state's bands lie at or near their edges, and where its own levels pointed to a narrower gap. So a place that symmetry doesn't fix is usually taken from those bands, and is only rough.", "Coordinates of k are in the reciprocal axes of the conventional cell."], "caution": "The crystal's structure or ground state is in some doubt; see the notes after the results.", "values": {"band_gap_eV": 0.84, "gap_type": "indirect", "valence_top_at": "near k = (0.32, 0, 1)", "conduction_bottom_at": "near k = (0.23, 0.23, 0)", "least_direct_gap_eV": 1.2, "least_direct_gap_at": "near k = (0.32, 0, 1)", "band_gap_with_spin_orbit_eV": 0.81}, "measured": ["Measured on NbN (phase not stated): band gap 0 eV (a metal, no gap).", "Measured on NbN (Fm-3m): band gap 0 eV (a metal, no gap)."], "structure": {"cell": {"a": 2.904, "c": 10.308}, "sites": [["Nb", "4a", 0, 0, 0], ["N", "4a", 0, 0, 0.4184]], "relaxed_in": "r²SCAN", "starting_structure": "a calculated one from the Alexandria database"}, "ground_state": {"method": "r²SCAN", "program": "dft", "energy_above_hull_meV_per_atom": 40, "band_gap_eV": 0.51, "magnetic_order": "none"}, "notes_on_the_results": {"notes": ["The gap with spin–orbit coupling is HSE06's, less the 0.03 eV that the coupling takes from the gap in r²SCAN on this structure.", "The remaining notes are on the crystal's structure and ground state.", "The crystal lies 40 meV per atom above another structure of this formula, one built by analogy with a form of TaN, in space group P-62m.", "Another structure of this formula, one from the Materials Project in space group P-6m2, lies 34 meV per atom below the crystal."], "on_the_method": {"known_error": "In our tests on 27 semiconductors to which it gave under 1 eV, HSE06 missed the measured gap by 0.2 eV on average."}}, "run_times": {"this_property": ["HSE06 single point with band energies (4 atoms, 486 k-points, bands at 6 k-points): 12 s on 16 vCPUs (AMD EPYC).", "HSE06 single point (4 atoms, 486 k-points): 11 s on 16 vCPUs (AMD EPYC).", "r²SCAN+SOC single point with band energies (4 atoms, 400 k-points, with a search for the band edges over many further k-points): 18 s on 4 vCPUs (AMD EPYC).", "Together these used 7.3 vCPU-minutes.", "Of these, the runs added for a study of the band edges with spin–orbit coupling (methods run: r²SCAN+SOC) used 72 vCPU-seconds.", "A calculation may also rest on runs that weren't added for it."]}}